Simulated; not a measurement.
{"formula": "SmVO3", "space_group": "Pnma", "property": "surface energy and band edges", "of": {"face": "(1 0 0)", "termination": "2 O, with Sm at 0.82 Å beneath it as cut"}, "method": {"name": "r²SCAN+U (U = 1 eV on V) on a slab, with HSE06 for the band edges that are marked so", "program": "our DFT code", "known_error": "Magnets with a gap are untested, and on ten faces of other crystals ionisation energies were on average 0.8 eV too low in r²SCAN and 0.4 eV off in HSE06, and up to 1.7 and 1.1 too low. No slab in those tests had a U."}, "notes": ["The slab was started in the crystal's magnetic order, and no other was tried at the face.", "The moments are sizes, for each element's outermost atoms, however deep those lie. Each is within a sphere whose radius is about 0.4 of its atom's shortest bond, so a change in that bond at the face changes the value by that alone.", "The cut breaks 14.6 Sm–O (2.39 to 2.53 Å) and 9.7 V–O (1.99 Å) bonds per nm², for the two new faces together.", "The band edges leave out the 4f levels of Sm, which may really lie in the gap and set the ionisation energy or the affinity.", "The slab is bare and stoichiometric. A learned potential (PET-OMat) chose its cut and starting positions, from which r²SCAN+U relaxed it, with its middle held. A reconstruction may have been missed.", "The remaining notes are on the crystal's structure and ground state.", "Sm is calculated as trivalent, with its 4f electrons held in the core, so their moment and levels are left out. Its PAW file is pslibrary's, regenerated with an added f projector that was set by agreement with VASP.", "Sm's empty 4f level may really lie below the conduction band, and narrow the gap.", "In our tests on oxides, the gap in r²SCAN with a U missed measured ones by 0.5 eV on average, and was about as often too wide as too narrow.", "r²SCAN+U can choose the wrong magnetic order, or give one to a crystal that really has none."], "caution": "Some of these results are doubtful; see the notes after them.", "structure": {"cell": {"a": 5.644, "b": 7.635, "c": 5.398}, "sites": [["Sm", "4c", 0.0628, 0.25, 0.4809], ["V", "4a", 0, 0, 0], ["O", "4c", 0.4714, 0.25, 0.5988], ["O", "8d", 0.2077, 0.5513, 0.693]], "relaxed_in": "r²SCAN+U (U = 1 eV on V)", "starting_structure": "a calculated one from the Materials Project", "slab": {"atoms": 60, "thickness_A": 16.9, "surface_cell": {"a": 5.4, "b": 7.63, "gamma": 90.0}}}, "values": {"surface_energy_J_per_m2": 1.49, "ionisation_energy_eV": 4.39, "electron_affinity_eV": 3.0, "ionisation_energy_hse06_eV": 5.13, "electron_affinity_hse06_eV": 2.33, "gap_at_face_eV": 1.39, "tensile_surface_stress_averaged_over_directions_N_per_m": 0.4, "outer_atoms_move_out_from_slab_middle_A": {"O": -0.28}, "moment_within_spheres_of_topmost_atoms_μB": {"V": 1.38}, "their_moment_within_spheres_in_the_crystal_μB": {"V": 1.47}}, "ground_state": {"method": "r²SCAN+U", "program": "our DFT code", "energy_above_hull_meV_per_atom": 0, "magnetic_order_without_4f_moments": "antiferromagnetic"}, "notes_on_the_results": {"notes": ["In HSE06 the crystal and the slab may have their open shells in different states, so its band edges are less sure.", "In the slab's middle, the orbitals that have a U started from the crystal's own filling. Near its faces they went on from a thinner slab's, which had started from that too. The free atoms were slightly shaken. Some or all of the outer V ions ended in another filling than the crystal's. The outer ions' other fillings weren't searched, and one may lie lower."]}, "run_times": {"this_property": ["The learned potential PET-OMat, first guess at the structure, which DFT may not use (20 atoms): 7 s on 4 vCPUs (Intel Xeon).", "The learned potential PET-OMat, screening and relaxations of candidate slabs, 5 runs: from 59 s (at most 96 atoms, 1 face) to 3.6 min (at most 96 atoms, 11 faces) on 16 vCPUs (AMD EPYC), summing to 10 min.", "Our DFT code, r²SCAN+U relaxation in a fixed cell, 8 runs (spin-polarised): from 46 s (20 atoms, 60 k-points, 5 steps) to 3.9 min (60 atoms, 9 k-points, cell with vacuum, 6 steps) on 16 vCPUs (Intel Xeon), summing to 20 min.", "Our DFT code, r²SCAN+U single point, 15 runs (spin-polarised): from 11 s (20 atoms, 60 k-points) to 26 min (60 atoms, 110 k-points, cell with vacuum) on 16 vCPUs (Intel Xeon), summing to 51 min.", "Our DFT code, r²SCAN+U single point with band energies, 2 runs (60 atoms, 12 k-points, bands at 29 k-points, spin-polarised, cell with vacuum): 2.8 to 6.4 min each on 16 vCPUs (Intel Xeon).", "Our DFT code, r²SCAN+U single point with band energies (20 atoms, 36 k-points, bands at 1 k-point, spin-polarised): 40 s on 4 vCPUs (Intel Xeon).", "Our DFT code, HSE06 single point with band energies (20 atoms, 36 k-points, bands at 4 k-points, spin-polarised): 8.3 min on 16 vCPUs (Intel Xeon).", "Our DFT code, HSE06 single point, 2 runs (40 atoms, 6 k-points, spin-polarised, cell with vacuum): 82 to 91 min each on 16 vCPUs (Intel Xeon).", "Together these used 73 vCPU-hours.", "These runs were for 4 cuts of its faces together."]}}